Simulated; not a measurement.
{"formula": "LaBiCu2O2S2", "space_group": "P4mm", "property": "point defect", "of": {"defect": "N on O's site"}, "method": {"name": "HSE06 supercell at one k-point, with the atoms held where r²SCAN left them after a search in PBEsol, and corrected for its size", "program": "VASP 6.6.1, with our DFT code for the band gap and the permittivities, and pydefect 0.10.1 for the correction"}, "notes": ["Charges from +1 to −1 were calculated, in a supercell of 64 atoms whose images lie 11.1 Å apart. There, at one mean-value k-point, away from Γ, VASP relaxed nine defect structures with PBEsol, and then, with r²SCAN, the best at each charge that the defect held. A relaxation stops, often at its first step in the second functional, once it is predicted to gain under 4 meV more in the first or 8 meV in the second, and that gain is counted. One that runs out of steps may have up to 50 meV left. The size correction (after Kumagai and Oba) uses a static permittivity of 22 to 44 by axis.", "Only the nearest neighbours are listed, so longer bonds may be left out.", "A shallow level's depth isn't the hybrid's own, since the model takes its mass and permittivity from the study in r²SCAN.", "The remaining notes are on the crystal's structure and ground state.", "r²SCAN binds monovalent Cu in oxides too weakly against divalent Cu and the metal, by about 0.1 eV for each Cu atom in our test against measurement. So it makes Cu₂O unstable against CuO and Cu, though the real one is stable.", "The ground state's two gaps alone don't show whether spin–orbit coupling has inverted the bands.", "r²SCAN puts Cu's and Ag's filled d levels too high, so such a compound's gap is typically 0.6 to 1.1 eV too narrow, and can close.", "With spin–orbit coupling a gap in r²SCAN is usually too narrow, unless the bands are inverted, so it needn't be nearer the real one than the gap without."], "caution": "Some of these results are doubtful; see the notes after them.", "values": {"host_band_gap_eV": 1.42, "stable_charges": [0, -1], "transition_levels": [{"charges": "0/-1", "above_valence_band_eV": 0.02, "below_conduction_band_eV": 1.4, "kind": "shallow acceptor"}]}, "structure": {"cell": {"a": 3.924, "c": 8.579}, "sites": [["La", "1a", 0, 0, 0], ["Bi", "1b", 0.5, 0.5, 0.2965], ["Cu", "2c", 0.5, 0, 0.6567], ["O", "2c", 0.5, 0, 0.1614], ["S", "1a", 0, 0, 0.5071], ["S", "1b", 0.5, 0.5, 0.8286]], "relaxed_in": "r²SCAN", "starting_structure": "a calculated one from the Open Quantum Materials Database"}, "ground_state": {"method": "r²SCAN", "program": "our DFT code", "energy_above_hull_meV_per_atom": 2, "magnetic_order": "none"}, "notes_on_the_results": {"notes": ["VASP then ran HSE06 on two of the defect's structures and on the perfect cell, with the atoms held. Those are the states that were stable in r²SCAN or might become so, and the hybrid hasn't tested any other charge. The valence-band top is the perfect cell's highest level, moved by r²SCAN's step from its k-point to the true top, and the gap of 1.4 eV is HSE06's by our DFT code. These values leave out spin–orbit coupling, which narrows the ground state's gap by 0.22 eV.", "As the Fermi level rises through the gap, the defect's charge goes from 0 to −1. (0/−1) is shallow: no deeper state of its hole was found, and a hydrogen-like model with a calculated band mass of 2.1 free-electron masses binds it by roughly 0.023 eV. No positive state was found to be stable in the gap.", "Counting from the valence-band top, the study from r²SCAN's energies, in the same gap, has (0/−1) shallow, about 0.023 eV from the valence-band top by a hydrogen-like model.", "At a charge of −1, it has 2 Bi at 2.19 Å, 2 La at 2.37 Å and 4 O at 2.82 Å, where O had 2 Bi at 2.28 Å, 2 La at 2.40 Å and 4 O at 2.77 Å.", "In HSE06 some of the charge is in a band at a charge of 0, so that state is left out.", "These further numbers aren't settled. A state at a charge of 0 isn't counted, since some of the charge is in a band. If it is counted, then by HSE06's own states, at 0 and −1, (0/−1) lies 0.16 eV above the valence-band top. The energy of so spread a hole depends on the cell. At its one k-point, the perfect crystal's highest filled level lies 0.06 eV below the valence-band top, and the hole gains up to 0.12 eV by exchange with itself."], "on_the_method": {"known_error": "Only two deep acceptors' levels were checked, which were 0.06 and 0.13 eV deeper than measured."}}, "run_times": {"this_property": ["Our DFT code, r²SCAN single point, 2 runs (8 atoms): 11 s (64 k-points) and 16 s (294 k-points) on 4 vCPUs (Intel Xeon).", "Our DFT code, HSE06 single point (8 atoms, 128 k-points): 41 s on 16 vCPUs (Intel Xeon).", "Our DFT code, r²SCAN single point with band energies (8 atoms, 128 k-points, bands at 4 k-points): 11 s on 4 vCPUs (Intel Xeon).", "Our DFT code, r²SCAN DFPT Γ-point phonons, permittivity and Born charges with their ground state (8 atoms, 294 k-points, further k-points of its own for the field's response): 53 s on 16 vCPUs (AMD EPYC).", "pydefect, finite-size charge corrections, 10 runs: 2 to 3 s each on 4 vCPUs, summing to 24 s.", "Its runs, timed or not, include those on the perfect crystal, and the semilocal search for the defect's structures."]}}